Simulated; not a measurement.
{"step": "Ru(dmbd)(CO)3* → Ru(CO)3* + dmbd*", "abbreviations": {"dmbd": "2,3-dimethylbutadiene, C6H10"}, "face": "CsCl-type RuSi(110)", "about": "Part of a network of reactions for the thermal atomic layer deposition of RuSi on itself. The slab was cut from the crystal at rev-vdW-DF2's lattice (a = 2.931 Å), and is 6.3 Å thick, with its lowest 50% of atoms held and Ru and Si outermost. In rev-vdW-DF2 it had the lowest surface energy of 8 endings of 5 low-index faces that aren't polar, each in its smallest cell, at chemical potentials midway between those of the film's equilibria with its two neighbouring solids. In rev-vdW-DF2's tests of this slab with Cl, CO and an adatom, a finer k-mesh than the energies' moved an energy of adsorption by up to 0.03 eV (1.5%), a wider cell (where the site was the same) by 0.02 eV (1.1%), and more held layers by 0.04 eV (2.2%), where the percentages are of those energies' mean size. The film is taken to be this form of the crystal, though it may grow in another, or be amorphous.", "method": "Plane-wave PAW DFT in our DFT code. rev-vdW-DF2 made the structures and vibrations, from starts that learned potentials proposed, and r²SCAN+rVV10, optB88-vdW and RPBE are single points on those structures. optB88-vdW is close kin to rev-vdW-DF2, so their agreement shows little, and RPBE has no dispersion, so it binds large fragments too weakly. A star marks what is adsorbed. Each fragment is alone in its cell on a clean face, where a film that grows is crowded and rough. Energies are electronic, with no zero-point energy unless they say so. The slab is Ru56Si56, with its lowest 56 atoms held, in a cell of 1.70 nm² by 25 Å, with a dipole correction. Its k-mesh is 2×2 shifted for structures and 3×3 for energies, which are extrapolated from a Gaussian smearing of 0.2 eV. Each energy had a search for lower electronic states. rev-vdW-DF2's also tested for a magnet, and the other methods have spin only where it found one. Wavenumbers are with the slab held still, so by the reduced mass the stretch of a bond to one of its atoms is too low, by up to about half where that atom is much the lighter. Reactants and products are each at their lowest found, and apart, from runs that aren't among those timed here. For a metal complex that any cycle doses, a whole silane, H2, O2, O3 and N2O, that is only among the forms in which it lands from the gas. Free molecules and solids were relaxed in rev-vdW-DF2 too, in cells and meshes of their own, and each method has one cutoff for them and the slab. Atoms count as bonded within 1.22 times the sum of their covalent radii plus 0.1 Å, and hollows of different stacking aren't told apart.", "search": "The learned potential PET-MAD began 64 scans, and refined the lowest. Another learned potential climbed from 32 copies of the lowest tops. DFT tried 4 of the lowest paths, and a lower one may exist. Moves between sites and conformers are taken to be faster than the step. One calculator jumped between all these structures, which is the likely cause of any warning on its trajectory's energy.", "known_errors": ["Against 15 barriers of small molecules on Ru, Rh, Ir and NiAl, derived from measurements (three are those of functionals that match molecular beams, one of them RPBE), the mean absolute error was 0.41 eV (46% of the mean size) in rev-vdW-DF2, 0.50 (55%) in r²SCAN+rVV10, 0.35 (39%) in optB88-vdW and 0.16 (18%) in RPBE. On average rev-vdW-DF2 put the 7 from the gas 0.56 eV (77%) too low, the 5 splittings on the surface 0.29 eV (31%) too low and the 3 recombinations 0.28 eV (22%) too high. In rev-vdW-DF2, 29 differences between them of over 0.2 eV (0.87 on average) were 58% off, and 86% had the right sign. So rev-vdW-DF2 missed our pass mark (0.2 eV and 25%, with differences under 50% off and 85% right in sign). RPBE met it. Trends between faces are barely tested. No measured case had a halogen, a precursor or a large ligand, or was on Mo or a silicide.", "In all 26 whole reactions that were checked against tabulated enthalpies (of metal halides, carbonyls and RuO₄), all four methods put the way from the gaseous precursor to the film too far uphill, by a mean 1.6 to 1.9 eV a molecule (47% to 57% of the mean size). Their spread doesn't show this error, and how it's shared among the steps is unknown.", "A random 162 steps were searched again on PET-MAD alone, about three times as hard and from another seed. In rev-vdW-DF2 its top was over 0.1 eV lower (about 14% of a typical barrier) in 24, and that much higher in 11. Only 10 of the lower ones were converged saddles that lead to the products, and those were at most 0.5 eV lower.", "As a test of the program alone, VASP made r²SCAN+rVV10 single points on the same structures for 1099 steps of smaller fragments without spin. Its barriers differed from our DFT code's by a mean 0.004 eV (0.6% of their mean size), and by at most 0.03."], "outcome": "On the lowest proposed path DFT couldn't converge this step's saddle, so the barrier is only an estimate, which may be too high or too low. The top is no stationary point: DFT relaxed it with its reacting coordinates held where PET-MAD's path was highest, and with springs on any other bond within the adsorbate that was about to part. Its distances from the slab were held too, as a first relaxation slid away from that point or was otherwise unsound. ", "reaction_energy_eV": {"rev-vdW-DF2": -1.8, "r²SCAN+rVV10": -1.83, "optB88-vdW": -1.61, "RPBE": -0.85, "range": "0.98 eV, 64% of their mean size (0.22 eV without RPBE)", "signs": "agree"}, "in_rev-vdW-DF2": {"apart": {"Ru(dmbd)(CO)3*": "no bond to the slab", "Ru(CO)3*": "Ru to 2 Ru and 2 Si; C to 1 Ru (×2)", "dmbd*": "C to 1 Ru (×4)"}, "at_the_top": {"bonds_to_the_slab_Å": "none, and the nearest contact is 2.17 Å", "own_bonds_Å": {"Ru1–C2": 2.2, "Ru1–C5": 2.29, "C2–C5": 1.44, "C5–C6": 1.5, "Ru1–C10": 2.29, "C5–C10": 1.42, "Ru1–C11": 2.21, "C10–C11": 1.44, "C10–C14": 1.49, "Ru1–C18": 1.9, "C18–O19": 1.15, "Ru1–C20": 1.91, "C20–O21": 1.17, "Ru1–C22": 1.93, "C22–O23": 1.16}, "bader_charge_e": -0.07, "bader_charges_e": {"Ru1": 0.82, "C2": -0.15, "C5": -0.07, "C6": 0.02, "C10": -0.07, "C11": -0.15, "C14": 0.02, "C18": 0.97, "O19": -1.11, "C20": 0.86, "O21": -1.16, "C22": 0.91, "O23": -1.14}, "work_function_eV": {"clean": 5.13, "with_it": 4.49}, "largest_move_of_a_slab_atom_Å": 0.07, "wavenumbers_cm-1": "19 23 32 44 54 61 67 78 102 108 116 128 154 173 180 188 332 346 374 386 402 420 436 441 448 463 482 489 500 517 541 555 594 722 776 807 914 928 942 978 978 987 1000 1007 1171 1257 1304 1327 1353 1374 1394 1408 1424 1449 1458 1469 1866 1961 2030 2750 2921 2934 2975 3001 3015 3020 3026 3095 3098"}}, "notes": ["Ru(dmbd)(CO)3* is taken as it lands from the gas, with no full bond from its Ru to the slab. A form with one may be much lower, and may be the one in which it lands on another face.", "Whatever has over nine atoms other than H is in a wider cell than the rest. Each energy is taken against its own cell's clean slab.", "In RPBE the reactant lies above the free molecule at this structure, so that method's rates here mean little."], "run_times": ["a search for a fragment's poses with the learned potential PET-MAD (135 atoms): 1,306 s on 16 vCPUs (AMD EPYC).", "a search for a step's saddles with the learned potential PET-MAD (135 atoms): 4,902 s on 16 vCPUs (AMD EPYC).", "rev-vdW-DF2 search for a saddle and its ends in our DFT code, with the learned potential PET-MAD choosing the steps, 2 runs (135 atoms): 7,281 to 8,650 s each on 16 vCPUs (AMD EPYC, Intel Xeon).", "rev-vdW-DF2 relaxation of a slab in our DFT code (112 atoms): 51 s on 16 vCPUs (AMD EPYC).", "rev-vdW-DF2 single point on a slab in our DFT code, with a search for lower electronic states, 3 runs (112 to 135 atoms): 32 to 483 s each on 16 vCPUs (AMD EPYC).", "r²SCAN+rVV10 single point on a slab in our DFT code, with a search for lower electronic states, 2 runs (112 to 135 atoms): 232 to 315 s each on 16 vCPUs (AMD EPYC).", "optB88-vdW single point on a slab in our DFT code, with a search for lower electronic states, 2 runs (112 to 135 atoms): 64 to 253 s each on 16 vCPUs (AMD EPYC, Intel Xeon).", "RPBE single point on a slab in our DFT code, with a search for lower electronic states, 2 runs (112 to 135 atoms): 51 to 61 s each on 16 vCPUs (AMD EPYC).", "searches for saddles and their ends with a learned potential, and not DFT (135 atoms): 22 s on one shared H100.", "rev-vdW-DF2 relaxation of a held top in our DFT code, with the learned potential PET-MAD choosing the steps (135 atoms): 152 s on 16 vCPUs (Intel Xeon).", "rev-vdW-DF2 force constants of an adsorbate by finite differences in our DFT code, 4 runs (135 atoms): 833 to 2,961 s each on 16 vCPUs (AMD EPYC, Intel Xeon)."]}